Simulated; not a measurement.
{"formula": "Ba8Sb4H2O", "space_group": "I4/mmm", "property": "surface energy and band edges", "of": {"face": "(1 0 3)", "terminations": ["BaO, with Ba at 0.11 Å beneath it as cut", "Ba, with H at 0.79 Å beneath it as cut"]}, "method": {"name": "r²SCAN+rVV10 on a slab", "program": "dft"}, "notes": ["The cut parts a slightly buckled plane of atoms, and a face that ends in the whole plane can have very different values.", "The slab's two sides differ, so its energy and stress are their means, and any pair of numbers is in the order of the terminations.", "The slab is bare and stoichiometric. A learned potential (PET-OMat) chose its cut and starting positions, from which r²SCAN+rVV10 relaxed it, with its middle held.", "The values leave out spin–orbit coupling.", "The remaining notes are on the crystal's structure and ground state.", "Without spin–orbit coupling, a narrow gap in r²SCAN+rVV10 of a compound of Sb, Te, Hg or Tl can be too wide as well as too narrow.", "With spin–orbit coupling a gap in r²SCAN+rVV10 is usually too narrow, so it needn't be nearer the real one than the gap without."], "caution": "Some of these results are doubtful; see the notes after them.", "structure": {"cell": {"a": 5.182, "c": 37.761}, "sites": [["Ba", "4c", 0, 0.5, 0], ["Ba", "4d", 0, 0.5, 0.25], ["Ba", "4e", 0, 0, 0.0846], ["Ba", "4e", 0, 0, 0.3407], ["Sb", "4e", 0, 0, 0.1798], ["Sb", "4e", 0, 0, 0.433], ["O", "2a", 0, 0, 0], ["H", "4e", 0, 0, 0.2711]], "relaxed_in": "r²SCAN+rVV10", "starting_structure": "a calculated one from the Materials Project", "slab": {"atoms": 75, "thickness_A": 24.0, "surface_cell": {"a": 5.18, "b": 20.58, "gamma": 97.2}}}, "values": {"mean_surface_energy_J_per_m2": null, "ionisation_energy_eV": null, "electron_affinity_eV": null}, "ground_state": {"method": "r²SCAN+rVV10", "program": "dft", "energy_above_hull_meV_per_atom": 6, "magnetic_order": "none"}, "notes_on_the_results": {"notes": ["More than 3.5 Å below the face, neighbouring atoms move 0.5 Å against each other as the slab relaxes, so it may no longer be a piece of this crystal. So its figures are unreliable, and none is given as a value.", "The cut breaks 11.3 Ba–Sb (3.62 to 3.75 Å), 3.8 Ba–H (2.63 to 2.71 Å) and 1.9 Ba–O (2.59 to 3.19 Å) bonds per nm², for the two new faces together."], "on_the_method": {"known_error": "None applies, since it gives no value."}}, "run_times": {"this_property": ["The learned potential PET-OMat, first guess at the structure, which DFT may not use (15 atoms): 12 s on 4 vCPUs (AMD EPYC).", "The learned potential PET-OMat, screening and relaxations of candidate slabs, 4 runs: from 65 s (at most 200 atoms, 1 face) to 7.9 min (at most 128 atoms, 13 faces) on 16 vCPUs, summing to 13 min.", "r²SCAN+rVV10 single point, 16 runs: from 16 s (30 atoms, 4 k-points, cell with vacuum) to 3.8 min (150 atoms, 6 k-points, cell with vacuum) on 16 vCPUs (AMD EPYC), summing to 18 min.", "r²SCAN+rVV10 single point, 5 runs (15 atoms): from 17 s (16 k-points, cell with vacuum) to 52 s (96 k-points) on 4 vCPUs (AMD EPYC), summing to 2.9 min.", "r²SCAN+rVV10 relaxation in a fixed cell, 10 runs (cell with vacuum): from 14 s (15 atoms, 25 k-points, 6 steps) to 5.0 min (150 atoms, 5 k-points, 7 steps) on 16 vCPUs (AMD EPYC), summing to 20 min.", "r²SCAN+rVV10 single point with band energies, 5 runs (cell with vacuum): from 32 s (30 atoms, 36 k-points, bands at 17 k-points) to 10 min (150 atoms, 6 k-points, bands at 13 k-points) on 16 vCPUs (AMD EPYC), summing to 20 min.", "r²SCAN+rVV10 single point with band energies (15 atoms, 49 k-points, bands at 1 k-point): 16 s on 4 vCPUs (AMD EPYC).", "HSE06 single point with band energies (15 atoms, 49 k-points, bands at 3 k-points): 30 s on 32 vCPUs (AMD EPYC).", "HSE06 single point, 3 runs (cell with vacuum): from 34 s (15 atoms, 16 k-points) to 9.1 min (60 atoms, 4 k-points) on 16 vCPUs (AMD EPYC), summing to 12 min.", "Together these used 22 vCPU-hours.", "These runs were for 5 cuts of its faces together."]}}